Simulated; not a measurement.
{"formula": "MgCoF6", "space_group": "R-3", "property": "refractive index and optical absorption", "method": {"name": "r²SCAN+U by independent particles, moved to HSE06's gap, without excitons, local fields, phonons or spin–orbit coupling", "program": "dft", "known_error": "We have no test on magnets, and in our tests on 54 other crystals with direct gaps over 1.2 eV, it missed the refractive index measured below the gap by 3% on average."}, "notes": ["In a magnet one shift for all transitions is crude, and those within an ion's own shell, which colour many such crystals, are missing.", "The onsets share the error of HSE06's gap. In our tests on 44 magnetic insulators of 3d metals, HSE06 missed the measured gap, mostly an edge of absorption, by 0.7 eV on average, and was usually too wide.", "The remaining notes are on the crystal's structure and ground state.", "In our tests on five chlorides and bromides, the gap in r²SCAN with a U was up to 1.5 eV too narrow. We have tested no fluoride, whose gap may be several eV too narrow.", "r²SCAN+U can choose the wrong magnetic order, or give one to a crystal that really has none."], "caution": "Some of these results are doubtful; see the notes after them.", "structure": {"cell": {"a": 4.889, "c": 12.969}, "sites": [["Mg", "3a", 0, 0, 0], ["Co", "3b", 0, 0, 0.5], ["F", "18f", 0.0223, 0.382, 0.2456]], "relaxed_in": "r²SCAN+U (U = 2.3 eV on Co)", "starting_structure": "a calculated one from the Materials Project"}, "values": {"refractive_index_at_long_wavelengths": 1.7, "electronic_permittivity": 2.89, "refractive_index_at_589_nm": 1.75, "refractive_index_at_589_nm_by_polarisation": {"across c": 1.75, "along c": 1.76}, "birefringence_at_long_wavelengths": 0.005, "birefringence_at_589_nm": 0.006, "abbe_number": 18, "onset_of_direct_absorption_at_1_per_μm_eV": 3.75, "onset_above_band_gap_eV": 0.07, "onset_of_direct_absorption_at_10_per_μm_eV": 4.18, "direct_absorption_at_589_nm_per_μm": 0, "efficiency_of_an_ideal_solar_cell_0.5_μm_thick_by_direct_absorption_percent": 0.4}, "ground_state": {"method": "r²SCAN+U", "program": "dft", "energy_above_hull_meV_per_atom": 0, "magnetic_order": "antiferromagnetic", "kind_of_order_is_decided_in_this_method": false}, "notes_on_the_results": {"notes": ["Every transition is moved up by 1.60 eV, which makes the least direct gap 3.71 eV, as in HSE06. The band gap in HSE06 is 3.68 eV, and without phonons nothing is absorbed between the two.", "The transition across r²SCAN+U's least direct gap is forbidden or nearly so: its Kane energy 2|p|²/m is under 0.01 eV. No transition at that point up to 3.0 eV higher has a mean Kane energy of 1 eV.", "Some polarisation reaches 1 per μm at 3.74 eV, and at 3.90 eV all of them do, a spread of 0.16 eV.", "Up to 11 eV, the mean ε₂, smoothed, has peaks of 3.2 at 5.9 eV, 5.0 at 7.4 eV and 4.3 at 8.2 eV.", "The order of its spins splits polarisations that the given structure makes alike, so the spread of the onsets is unsure, and the birefringence may owe something to that order.", "The remaining notes are on the crystal's structure and ground state.", "The magnetic order is undecided, since the lowest states are too close to rank with confidence.", "The gap depends on the order: in r²SCAN+U and on the same k-points, another state, with a net moment of 1.0 μB per formula unit, has a gap that is 0.16 eV narrower."]}, "run_times": {"this_property": ["HSE06 single point with band energies (16 atoms, 48 k-points, bands at 8 k-points, spin-polarised): 45 s on 16 vCPUs (AMD EPYC).", "r²SCAN+U single point with independent-particle optics, 2 runs (16 atoms, 216 k-points, spin-polarised): 37 s (1 k-point for the optics, 32 empty bands) and 15 min (52 empty bands) on 16 vCPUs (AMD EPYC).", "Together these used 4.5 vCPU-hours."]}}